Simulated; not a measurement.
{"formula": "CoV5O12", "space_group": "P1", "property": "orbital make-up of the electronic states", "method": {"name": "r²SCAN+U (U = 2.3 eV on Co and 1 eV on V), with Löwdin's projections of the states", "program": "our DFT code", "known_error": "In our tests on eleven compounds of Cr to Ni, VASP's U, which acts on other orbitals than our DFT code's, gave the d states 1 to 9 points more of the valence edge, in one made the lowest empty state another band's, and moved the d states' centre up by up to 0.4 eV and the anion's p down by up to 0.6 in the five where those were compared, while another choice of orbitals often changes a share by 10 to 60% of itself."}, "notes": ["Our DFT code projects the states on free atoms' orbitals, made orthogonal by Löwdin's method, and our own script averages over energy, so counts and shares are approximate.", "A shell's centre is the mean energy of the middle 80% of its filled states, over all its element's atoms, and its marks are the means around their 10% and 90% points. Its count includes its share of the bonds, so a formally empty shell has one too.", "What a shell has below the lowest energy that is counted, as in the 2s bands of N, O and F, is left out, so its count can be short.", "Energies are from the valence-band top, and states are counted down to −12 eV. A shell may have gaps between its marks, so its centre is a mean and needn't be a level. Weight in a distant band can pull a mark far out, and the centre too.", "The U lowers the filled states of the shell that it acts on and raises the empty ones, so these figures depend on its size.", "The shares of the highest filled and the lowest empty state are means over any states that are degenerate with them. Those within 0.3 eV can differ, since a flatter band nearby can outweigh that state.", "The rest of the states lies in shells that aren't named, such as most elements' outer s, or in no orbital, as between the atoms. Most metals' empty p shells aren't projected on, so their neighbours' counts and shares take in part of that weight.", "The remaining notes are on the crystal's structure and ground state.", "In our tests on oxides, the gap in r²SCAN with a U missed measured ones by 0.5 eV on average, and was about as often too wide as too narrow.", "r²SCAN+U can choose the wrong magnetic order, or give one to a crystal that really has none.", "With a U, an order of the d orbitals can distort a crystal far more than it really does."], "caution": "The crystal's structure or ground state is in some doubt; see the notes after the results.", "values": {"filled_shells": {"Co 3d": {"electrons_per_atom": 7.1, "centre_eV": -4.42, "lower_mark_eV": -7.0, "upper_mark_eV": -2.2}, "V 3d": {"electrons_per_atom": 3.0, "centre_eV": -5.06, "lower_mark_eV": -6.9, "upper_mark_eV": -0.4}, "O 2p": {"electrons_per_atom": 4.8, "centre_eV": -4.99, "lower_mark_eV": -6.8, "upper_mark_eV": -3.2}}, "shares_within_0.3_eV_of_the_valence_band_top_percent": {"V 3d": 86, "O 2p": 12, "the rest": 2}, "shares_within_0.3_eV_of_the_conduction_band_bottom_percent": {"V 3d": 75, "O 2p": 21, "the rest": 3}, "shares_of_the_highest_filled_state_percent": {"V 3d": 80, "O 2p": 18, "the rest": 1}, "shares_of_the_lowest_empty_state_percent": {"V 3d": 77, "O 2p": 20, "the rest": 3}, "other_spins_edge_below_the_valence_band_top_eV": 1.99, "other_spins_edge_above_the_conduction_band_bottom_eV": 0.29, "top_and_bottom_have_opposite_spins": false}, "structure": {"cell": {"a": 5.761, "b": 6.696, "c": 6.713, "alpha": 83.94, "beta": 74.88, "gamma": 74.65}, "sites": [["Co", "1a", 0, 0, 0], ["V", "1a", 0.0046, 0.8864, 0.5236], ["V", "1a", 0.4861, 0.2945, 0.301], ["V", "1a", 0.4972, 0.1735, 0.8275], ["V", "1a", 0.5096, 0.7012, 0.7016], ["V", "1a", 0.9885, 0.4756, 0.1194], ["O", "1a", 0.0149, 0.0087, 0.2964], ["O", "1a", 0.1165, 0.2787, 0.9525], ["O", "1a", 0.187, 0.4415, 0.2877], ["O", "1a", 0.3048, 0.7456, 0.5363], ["O", "1a", 0.3932, 0.8936, 0.875], ["O", "1a", 0.4733, 0.182, 0.5352], ["O", "1a", 0.5223, 0.4655, 0.8118], ["O", "1a", 0.6001, 0.1234, 0.1072], ["O", "1a", 0.6888, 0.4606, 0.2585], ["O", "1a", 0.8085, 0.7161, 0.5571], ["O", "1a", 0.8801, 0.0504, 0.7229], ["O", "1a", 0.9741, 0.7047, 0.0002]], "relaxed_in": "r²SCAN+U (U = 2.3 eV on Co and 1 eV on V)", "starting_structure": "a calculated one from the Alexandria database"}, "ground_state": {"method": "r²SCAN+U", "program": "our DFT code", "energy_above_hull_meV_per_atom": 43, "magnetic_order": "ferromagnetic"}, "notes_on_the_results": {"notes": ["The remaining notes are on the crystal's structure and ground state.", "The crystal's structure is within 0.1 Å of space group C2.", "The crystal's relaxation began in space group C2 with 18 atoms in the primitive cell, and didn't keep that symmetry.", "The electrons with a U may settle in several states, and this is the lowest that a search found in this cell."]}, "run_times": {"this_property": ["Our DFT code, r²SCAN+U single point with density of states (18 atoms, 150 k-points, 891-point k-mesh for the density of states, spin-polarised): 4.8 min on 16 vCPUs (AMD EPYC)."]}}